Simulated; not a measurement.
{"reaction": "PH2(OEt) → PH2 + OEt", "what": "Loss of OEt from ethoxyphosphine as a radical, in the gas", "ligands": {"OEt": "ethoxo"}, "about": "Each species is calculated as one uncharged molecule in vacuum, in its lowest form found, whatever its form in a real solid, liquid or vapour. Molecules are chosen to fill series, and some have never been made.", "series": ["Loss of OEt from MH2(OEt) as a radical, in the gas", "Loss of X from PH2X as a radical, in the gas", "Loss of OEt from P(OEt)Z2 as a radical, in the gas"], "method": {"program": "The DFT code, in Gaussian basis sets, with all electrons and scalar relativity (X2C).", "structures": "Shapes, conformers and spins were searched with the learned potential OrbMol-v2. The lowest few of each spin were then relaxed in PBE0-D3(BJ), which also gave the harmonic vibrations. That used x2c-TZVPPall on C and H, and the energies' basis on other atoms.", "energies": "Single points on those structures, each with a search for lower electronic states, in x2c-TZVPPall (quadruple zeta from K on) with added diffuse functions, and with no counterpoise correction. Open shells are unrestricted, and so is a singlet where that lowers it. Each species has the spin that is lowest in ωB97M-V, which is the main method. ωB97M(2) is a double hybrid.", "CCSD(T)": "On restricted Hartree–Fock orbitals, in x2c-TZVPPall, plus MP2's change on going to x2c-QZVPPall with added diffuse functions. Hf to Hg instead have cc-pwCVTZ-PP and cc-pwCVQZ-PP, with core potentials. The valence is correlated, with any shells just under it, and the rest is frozen. It isn't extrapolated to a complete basis.", "thermal_terms": "An ideal gas at 1 bar, of rigid rotors with PBE0-D3(BJ)'s unscaled harmonic vibrations. The entropy of modes under about 100 cm⁻¹ is damped by Grimme's formula. Only one conformer counts, so entropies and free energies of floppy molecules are rough. All the methods share these terms, and the spin–orbit shift.", "charges_and_bond_orders": "Intrinsic charges and spin populations come from the DFT code's own form of intrinsic atomic orbitals, and bond orders are Wiberg–Mayer indices in similar orbitals.", "spin_orbit_coupling": "Only degenerate radicals' first-order lowering is counted, from their PBE0 orbitals, or for a free atom from the DFT code's built-in PBE atom."}, "check_against_measurements": "This reaction counts as unchecked, as the check had too few cases like it. On 36 measured main-group bond enthalpies (nearly all to H, halogens or alkyls, and none of them to Ga or In), ωB97M-V is off by a mean of 10 kJ/mol (3.1%), and passes the marks that were set beforehand.", "check_of_the_search": "Of 139 random reactions that were searched again, with 2.5 times the effort and other random starts, 0 of 263 species and 2 of 32 saddles came out over 4 kJ/mol lower. The largest fall in a barrier was 41 kJ/mol (13%). The reaction enthalpies moved by a mean of 0.1 kJ/mol (0.04%). That leaves out 1 whose repeat hadn't ended.", "products_less_reactants": {"enthalpy_at_298_K_kJ_per_mol": {"ωB97M-V": 332.9, "PBE0-D3(BJ)": 312.4, "r²SCAN-D4": 301.7, "ωB97M(2)": 338.0, "CCSD(T)": 334.1}, "agreement": "The 5 values agree on its sign. They span 36 kJ/mol, or 11% of ωB97M-V's.", "its_parts_kJ_per_mol": {"ωB97M-V electronic energy": 354.0, "spin–orbit shift": 0.0, "PBE0-D3(BJ) zero-point energy": -27.6, "heating to 298 K": 6.4}, "PBE0-D3(BJ)_entropy_at_298_K_J_per_mol_K": 179, "ωB97M-V_Gibbs_energy_at_1_bar_kJ_per_mol": {"298 K": 279, "500 K": 242, "700 K": 205}, "D3(BJ)_dispersion's_part_of_PBE0's_value_kJ_per_mol": 6.7}, "the_broken_bond_in_PBE0-D3(BJ)": {"ligand": "OEt", "distances_Å": {"P–O": 1.634}, "bond_order": 0.87, "relaxed_force_constant_N_per_m": 440, "ligand's_intrinsic_charge_e": -0.38, "ligand's_Bader_charge_e": -0.75, "electronic_energy_to_part_the_unrelaxed_fragments_kJ_per_mol": 344, "their_relaxation_afterwards_kJ_per_mol": {"the rest": 0, "the ligand": -10}}, "ceilings_on_the_rate": {"method": "A rough ceiling, as no path was searched: the equilibrium constant, times the rate at which the two products would rejoin if every collision of hard spheres 5 Å across did so, and at most kT/h. A barrier to rejoining, a change of spin or the need to line up makes the real rate lower, perhaps by powers of ten. It's the forward rate alone, in the high-pressure limit, so a small molecule at a reactor's pressure can be far slower, and a surface far faster. The rates aren't checked against measurements, and an error of 10 kJ/mol changes one 8-fold at 300 °C. The methods share their entropies, whose error can be tenfold too, and isn't in the spread.", "200 °C": {"log10_of_the_rate_per_s": {"ωB97M-V": -17.4, "PBE0-D3(BJ)": -15.1, "r²SCAN-D4": -13.9, "ωB97M(2)": -17.9, "CCSD(T)": -17.5}, "spread_across_methods_in_powers_of_ten": 4.0, "in_ωB97M-V": {"set_by": "the products' parting", "ΔH_kJ_per_mol": 334, "log10_of_the_prefactor_of_exp(−ΔH/RT)_per_s": 19.5}}, "300 °C": {"log10_of_the_rate_per_s": {"ωB97M-V": -11.0, "PBE0-D3(BJ)": -9.1, "r²SCAN-D4": -8.1, "ωB97M(2)": -11.4, "CCSD(T)": -11.1}, "spread_across_methods_in_powers_of_ten": 3.3, "in_ωB97M-V": {"set_by": "the products' parting", "ΔH_kJ_per_mol": 334, "log10_of_the_prefactor_of_exp(−ΔH/RT)_per_s": 19.5}}, "400 °C": {"log10_of_the_rate_per_s": {"ωB97M-V": -6.5, "PBE0-D3(BJ)": -4.9, "r²SCAN-D4": -4.0, "ωB97M(2)": -6.9, "CCSD(T)": -6.6}, "spread_across_methods_in_powers_of_ten": 2.8, "in_ωB97M-V": {"set_by": "the products' parting", "ΔH_kJ_per_mol": 333, "log10_of_the_prefactor_of_exp(−ΔH/RT)_per_s": 19.4}}}, "species": [{"species": "PH2(OEt)", "name": "ethoxyphosphine", "formula": "C2H7OP", "spin": "singlet", "starts_relaxed": {"by the learned potential": 32, "by DFT, until clearly higher": 2}, "in_PBE0-D3(BJ)": {"bonds_to_the_centre": [{"ligand": "H", "count": 2, "distances_Å": {"P–H": 1.433}, "bond_order": 0.94, "relaxed_force_constant_N_per_m": 305, "ligand's_intrinsic_charge_e": -0.05}, {"ligand": "OEt", "count": 1, "distances_Å": {"P–O": 1.634}, "bond_order": 0.87, "relaxed_force_constant_N_per_m": 440, "ligand's_intrinsic_charge_e": -0.38}], "angles_degrees": {"H–P–H": [91], "H–P–O": [100]}, "centre's_charge_e": {"intrinsic": 0.49, "Bader": 1.81}, "dipole_moment_D": 1.9, "highest_filled_level_eV": -7.44, "orbital_gap_eV": 7.11, "zero_point_energy_kJ_per_mol": 232.0, "entropy_at_298_K_J_per_mol_K": 313, "strongest_harmonic_infrared_bands_[cm⁻¹,km/mol]": [[772, 51], [954, 103], [1109, 144], [1137, 50], [2309, 202]], "atoms_Å": "P 0.000 0.000 0.000; H 1.020 -0.674 -0.747; H -0.489 0.633 -1.189; C -2.456 -3.026 -0.560; C -1.441 -1.993 -0.973; O -1.091 -1.206 0.157; H -2.049 -3.678 0.214; H -2.736 -3.640 -1.418; H -3.355 -2.547 -0.169; H -1.841 -1.336 -1.755; H -0.535 -2.466 -1.372"}}, {"species": "PH2", "name": "phosphorus dihydride", "formula": "H2P", "spin": "doublet", "⟨S²⟩_in_ωB97M-V": 0.753, "starts_relaxed": {"by the learned potential": 8, "by DFT, until clearly higher": 3}, "in_PBE0-D3(BJ)": {"bonds_to_the_centre": [{"ligand": "H", "count": 2, "distances_Å": {"P–H": 1.423}, "bond_order": 1.0, "relaxed_force_constant_N_per_m": 329, "ligand's_intrinsic_charge_e": 0.01}], "angles_degrees": {"H–P–H": [91]}, "centre's_charge_e": {"intrinsic": -0.02, "Bader": 1.03}, "centre's_intrinsic_spin_population": 1.05, "dipole_moment_D": 0.58, "highest_filled_level_eV": -7.24, "orbital_gap_eV": 4.13, "zero_point_energy_kJ_per_mol": 35.3, "entropy_at_298_K_J_per_mol_K": 213, "strongest_harmonic_infrared_bands_[cm⁻¹,km/mol]": [[1116, 17], [2388, 48], [2398, 57]], "atoms_Å": "P 0.000 0.000 0.000; H -0.328 -0.285 1.355; H 1.155 -0.830 0.067"}}, {"species": "OEt", "name": "ethoxyl radical", "formula": "C2H5O", "smiles": "CC[O]", "spin": "doublet", "⟨S²⟩_in_ωB97M-V": 0.754}], "run_times": ["search over shapes, conformers and spins, with the learned potential OrbMol-v2, 3 runs (3 to 11 atoms): 6 to 28 s each on 4 vCPUs (AMD EPYC).", "PBE0-D3(BJ) relaxations and vibrations, in the DFT code, 3 runs (3 to 11 atoms): 12 to 64 s each on 4 vCPUs (AMD EPYC).", "single points in four functionals, with PBE0's charges and bond orders, in the DFT code, 3 runs (3 to 11 atoms): 11 to 59 s each on 4 vCPUs (AMD EPYC).", "CCSD(T) in a triple-zeta basis, and MP2 in a quadruple-zeta one, in the DFT code, 2 runs (8 to 11 atoms): 27 to 30 s each on 8 vCPUs (AMD EPYC).", "CCSD(T) in a triple-zeta basis, and MP2 in a quadruple-zeta one, in the DFT code (3 atoms): 4 s on 4 vCPUs (AMD EPYC).", "PBE0-D3(BJ) single points of the two unrelaxed fragments, in the DFT code (8 atoms): 11 s on 4 vCPUs (AMD EPYC)."]}